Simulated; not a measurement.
{"subject": "Ge with Be on 1.56% of the Ge sites (6.8×10²⁰ cm⁻³)", "series": ["Dopants on 1.56% of the Ge sites of Ge (6.8×10²⁰ cm⁻³)", "Be in Ge"], "host": {"name": "Ge", "space_group": "Fd-3m", "conventional_vectors_ang": {"a": [5.676, 0.0, 0.0], "b": [0.0, 5.676, 0.0], "c": [0.0, 0.0, 5.676]}, "about": "Its lattice was relaxed beforehand in our DFT code, with r²SCAN. Its conduction edge is taken at L, whose valleys hold nearly all of its electrons, though at this lattice most of these methods put the valley at Γ a little lower.", "conduction_edge_at": "L", "valence_edge_at": "Γ"}, "cell": {"about": "One neutral dopant in a periodic cell with the undoped lattice, so the dopants form an ordered array, all of them substitutional, with no pairs, clusters or compensating defects. It doesn't show whether so much can be dissolved, or how much of it would be active in a real sample. In particular, one neutral dopant can't form a negative DX centre by taking another's electron.", "formula": "Ge63Be", "nearest_dopants_apart_ang": 11.4, "vectors_ang": [[11.353, 0.0, 0.0], [0.0, 11.353, 0.0], [0.0, 0.0, 11.353]]}, "structure": {"method": "r²SCAN in VASP 6.6.1 (our patched build), on a k-mesh of 3×3×3, through Γ, with our own optimiser. PBEsol first relaxed 6 starts with no symmetry in a cell of 64 atoms: the dopant on its site, with its neighbours moved out or in, with a bond broken in either of two ways, and shaken. r²SCAN then relaxed the lowest few there, each with the symmetry that it nearly had, and the best once more with no symmetry and a bond stretched. A form with less symmetry is taken only if it's lower by about 0.03 eV. In r²SCAN, a dopant whose valence differs from the replaced atom's began with a moment, and unless one is given lost it, or was lower without it. A hybrid's own relaxation, which wasn't run, might trap a carrier that this leaves free.", "site": "Ge site, beside 4 Ge", "point_group": "-43m", "keeps_the_site's_symmetry": true, "dopant's_move_ang": 0.0, "bonds_ang": ["Ge 2.265", "Ge 2.265", "Ge 2.265", "Ge 2.265"], "the_replaced_atom's_bonds_ang": ["Ge 2.458", "Ge 2.458", "Ge 2.458", "Ge 2.458"], "atoms_near_the_dopant_ang": ["Be 0.000 0.000 0.000", "Ge -1.308 -1.308 -1.308", "Ge -1.308 1.308 1.308", "Ge 1.308 -1.308 1.308", "Ge 1.308 1.308 -1.308", "Ge -0.033 2.806 2.806", "Ge 0.032 2.806 -2.806", "Ge 0.032 -2.806 2.806", "Ge -0.033 -2.806 -2.806", "Ge 2.806 -0.033 2.806", "Ge 2.806 0.032 -2.806", "Ge 2.806 2.806 -0.033", "Ge 2.806 -2.806 0.032", "Ge -2.806 0.032 2.806", "Ge -2.806 -0.033 -2.806", "Ge -2.806 2.806 0.032", "Ge -2.806 -2.806 -0.033"]}, "lattice_strain": {"method": "r²SCAN in VASP 6.6.1 (our patched build): the doped cell's stress, less the undoped cell's and corrected for the plane waves' cutoff and the forces left on its atoms, over the host's stiffness. This is the strain that would free the cell, to first order, averaged over the dopant's orientations. It includes the free carriers' own effect. The bands below are at the undoped lattice, and the gap's further change is the undoped host's under this strain, in r²SCAN.", "known_error": "Against measured lattices, for 17 dopants in Si, Ge, diamond, GaAs, GaSb and two oxides, the median error in the strain over the dopants' density was 0.25 Å³, or 9%, with every sign right, which passed our check. In those oxides, Nb's in SrTiO₃ was 1% too large, and Sn's in In₂O₃ 37% too small. It has no layered host.", "mean_linear_strain_percent": -0.256, "linear_strain_over_the_dopants'_density_ang3": -3.74, "gap's_further_change_eV": 0.026}, "bands": {"method": "Each method is a self-consistent run in VASP 6.6.1 (our patched build) on the structure above, with a Gaussian smearing of 0.08 eV and no spin–orbit coupling. Our own script unfolds its orbitals by projecting them on the host's Bloch states. A doped cell's band edge is where most of the weight of the host's edge state has gone, so the dopant's own states may lie in the gap beyond it. Where the dopant splits degenerate states, an edge or valley is the mean of those that fold onto one k-point of the cell. Changes are from the same cell with no dopant, and an edge's own shift is against the mean potential at the cores of the host's atoms beyond the dopant's neighbours. A share on an atom is that of the weight within all the atoms' spheres. Carriers count as free where over half of their orbital (or 35%, if that gives a whole number of them) lies on the host's few states nearest the edge, or nearly all on its nearest dozen, and the edge itself holds some. Two filled orbitals that share one such state evenly count as one. The plane waves reach 330 eV, with the PAW files Be_GW and Ge_GW. The undoped host's Fermi surface for that many carriers comes from fine k-meshes of its primitive cell, in the same method, at 0 K, and gives the rigid bands' values. The unfolded band's shift and slope at 4 pairs of k-points then give the values with the dopant, and those with the same carriers in a uniform background in its place. Those points lie away from the array's Bragg planes, on HSE06's surface for the nearest of 0.5, 1, 2 or 3 carriers in the cell. An ordered array also slows an orbital just by mixing in the host's states that it folds nearby, as a random alloy wouldn't. So the slope is divided by that which the same mixture of up to 14 of the nearest would have in the rigid bands. The Fermi level and the edges keep the array's repulsion between those states, except among nearly level ones, whose mean is taken. The optical mass is ne²/ε₀ωp², with ωp unscreened, so a measured plasma edge lies lower by about √ε∞. It has no enhancement by phonons. None of these functionals has the carriers' dynamical screening, which narrows a real doped crystal's gap, and only the hybrid has part of their exchange. The absorption edge is the lowest vertical transition that the carriers don't block, whether or not it's allowed, with no excitons or band tails. The band that holds no carriers is taken to shift as its edge does. The array folds host states near the valence edge onto each other, and the dopant's self-consistent potential mixes them. The scattering potential is the root-mean-square matrix element between those that first become nearly level, about 0.38 eV from the edge and 0.55 Å⁻¹ apart, times the cell's volume. Where a second band is nearly level at the same wavevector, the mean includes the element with it too, which may be zero by symmetry. In the Born approximation the rate of scattering between them goes as its square. It isn't a mobility, and says nothing of scattering between other states. It's left out where the dopant mixes them strongly with further levels.", "known_error": "The masses missed our check against measured plasma energies: for 10 pairs of host and dopant, HSE06's median error was 32%, and the meta-GGAs' 19 to 34%. In HSE06, Mo in In₂O₃ got no mass, and counts as a miss. P in Ge was within 1%, Sn in In₂O₃ about 10% too light, C in GaAs 45% too heavy, and Nb in SrTiO₃ 65% too light. Two labs' masses for Al in ZnO themselves differ by a factor of 1.8. The rise of the absorption edge, or of the Fermi level over the valence edge, missed our check: for 10 donors in oxides and GaN, HSE06's was always above the measured one, by a median of 0.24 eV, or 82%, and the meta-GGAs' by 0.23 to 0.29 eV. It had the right order in 39 of the 41 pairs of one lab's samples that differ by over 0.05 eV. The gap's narrowing by carriers missed our check: for Si in β-Ga₂O₃ and Zn in GaAs, HSE06 gave only about 12% of that inferred from measurements, and the meta-GGAs about 5%. In our tests on F in ZnO and Al in Si, a cutoff of 620 eV with finer grids moved the meta-GGAs' change of gap, Fermi level and mass by at most 1%. For Al in 54 atoms of Si, a finer k-mesh moved HSE06's by 3%, 1% and under 1%. The array's shape matters. For 147 dopants in two shapes of cell, scaled to one concentration, r²SCAN's change of gap differed by a median of 0.012 eV (28% of it), and for one in ten by over 0.04 eV, or more than its own size. Between two shapes of cell, for 120 donors and acceptors in r²SCAN, the dopant's effect on the Fermi level differed by a median of 0.006 eV (2% of its depth), and for one in ten by over 0.04 eV (9%). Its effect on the mass differed by under 4% of the mass for nine in ten.", "HSE06, a screened hybrid": {"k_mesh": "2×2×2, shifted off Γ", "spin": "It was run without spin.", "outcome": "Each dopant gives 2 free holes to the host's valence band, or 1.4×10²¹ cm⁻³.", "undoped_gap_eV": 0.734, "gap_change_eV": -0.09, "conduction_edge": {"shift_eV": 0.089, "weight_kept_percent": 96, "on_the_dopant_percent": 0.5, "split_between": [{"shift_eV": 0.057, "weight_percent": 83}, {"shift_eV": 0.286, "weight_percent": 14}]}, "valence_edge": {"shift_eV": 0.18, "weight_kept_percent": 97, "on_the_dopant_percent": 1.8}, "next_valleys": [{"band": "conduction", "at": "Γ", "from_the_edge_when_undoped_eV": -0.042, "change_eV": 0.057}, {"band": "conduction", "at": "0.81 of the way from Γ to X", "from_the_edge_when_undoped_eV": 0.322, "change_eV": -0.015}], "free_holes": {"with_the_dopant": {"fermi_level_below_the_valence_edge_eV": 0.487, "fermi_level_below_the_conduction_edge_eV": 1.13, "optical_mass_in_electron_masses": 0.31, "unscreened_plasma_energy_eV": 2.46}, "undoped_in_a_uniform_background": {"gap_change_eV": -0.029, "fermi_level_below_the_valence_edge_eV": 0.495, "absorption_edge's_rise_eV": 0.821, "optical_mass_in_electron_masses": 0.311, "unscreened_plasma_energy_eV": 2.46}, "undoped_with_rigid_bands": {"fermi_level_below_the_valence_edge_eV": 0.489, "absorption_edge's_rise_eV": 0.867, "optical_mass_in_electron_masses": 0.314, "unscreened_plasma_energy_eV": 2.45, "states_at_the_fermi_level_per_eV_cm3": 4.7e+21}}, "band_at_the_fermi_surface": {"slope_over_the_undoped_band's": 1.01, "at_each_pair_of_k_points": [1.03, 1.01, 1.01, 1.01], "with_only_the_seven_nearest_put_down_to_the_array": 1.0, "with_the_array's_own_slowing": 0.99, "weight_kept_percent": 94, "on_the_dopant_percent": 2.4, "mostly_in_its_shell": "p", "on_the_replaced_atom_when_undoped_percent": 1.6}, "scattering_potential_for_holes_eV_ang3": 67.0, "notes": ["It's given no absorption edge with the dopant, since the conduction band wasn't followed at that transition's k-point.", "In this method the undoped conduction band has another state 0.03 eV further into the gap than the edge that is followed, and so a narrower gap than is given."]}, "r²SCAN, a meta-GGA": {"k_mesh": "6×6×6, shifted off Γ", "spin": "It was run without spin.", "outcome": "Each dopant gives 2 free holes to the host's valence band, or 1.4×10²¹ cm⁻³.", "undoped_gap_eV": 0.448, "gap_change_eV": -0.039, "conduction_edge": {"shift_eV": 0.093, "weight_kept_percent": 96, "on_the_dopant_percent": 0.6, "split_between": [{"shift_eV": 0.018, "weight_percent": 8}, {"shift_eV": 0.064, "weight_percent": 74}, {"shift_eV": 0.282, "weight_percent": 14}]}, "valence_edge": {"shift_eV": 0.132, "weight_kept_percent": 97, "on_the_dopant_percent": 1.7}, "next_valleys": [{"band": "conduction", "at": "Γ", "from_the_edge_when_undoped_eV": -0.062, "change_eV": 0.058}, {"band": "conduction", "at": "0.81 of the way from Γ to X", "from_the_edge_when_undoped_eV": 0.346, "change_eV": -0.017}], "free_holes": {"with_the_dopant": {"fermi_level_below_the_valence_edge_eV": 0.482, "fermi_level_below_the_conduction_edge_eV": 0.891, "optical_mass_in_electron_masses": 0.314, "unscreened_plasma_energy_eV": 2.45}, "undoped_in_a_uniform_background": {"gap_change_eV": 0.015, "fermi_level_below_the_valence_edge_eV": 0.491, "absorption_edge's_rise_eV": 0.883, "optical_mass_in_electron_masses": 0.314, "unscreened_plasma_energy_eV": 2.45}, "undoped_with_rigid_bands": {"fermi_level_below_the_valence_edge_eV": 0.495, "absorption_edge's_rise_eV": 0.891, "optical_mass_in_electron_masses": 0.312, "unscreened_plasma_energy_eV": 2.46, "states_at_the_fermi_level_per_eV_cm3": 4.8e+21}, "rigid_bands'_change_with_spin_orbit_coupling": {"fermi_level's_depth_eV": 0.092, "optical_mass_percent": 10}}, "band_at_the_fermi_surface": {"slope_over_the_undoped_band's": 0.99, "at_each_pair_of_k_points": [1.01, 0.99, 0.99, 0.99], "with_only_the_seven_nearest_put_down_to_the_array": 0.99, "with_the_array's_own_slowing": 0.97, "weight_kept_percent": 93, "on_the_dopant_percent": 2.4, "mostly_in_its_shell": "p", "on_the_replaced_atom_when_undoped_percent": 1.6}, "scattering_potential_for_holes_eV_ang3": 62.0, "notes": ["It's given no absorption edge with the dopant, since the conduction band wasn't followed at that transition's k-point.", "In this method the undoped conduction band has another state 0.06 eV further into the gap than the edge that is followed, and so a narrower gap than is given."]}, "TASK, a meta-GGA made for band gaps": {"k_mesh": "6×6×6, shifted off Γ", "spin": "It was run without spin.", "outcome": "Each dopant gives 2 free holes to the host's valence band, or 1.4×10²¹ cm⁻³.", "undoped_gap_eV": 0.785, "gap_change_eV": -0.048, "conduction_edge": {"shift_eV": 0.102, "weight_kept_percent": 97, "on_the_dopant_percent": 0.5, "split_between": [{"shift_eV": 0.017, "weight_percent": 7}, {"shift_eV": 0.07, "weight_percent": 74}, {"shift_eV": 0.299, "weight_percent": 15}]}, "valence_edge": {"shift_eV": 0.15, "weight_kept_percent": 97, "on_the_dopant_percent": 1.6}, "next_valleys": [{"band": "conduction", "at": "Γ", "from_the_edge_when_undoped_eV": -0.077, "change_eV": 0.065}, {"band": "conduction", "at": "0.81 of the way from Γ to X", "from_the_edge_when_undoped_eV": 0.439, "change_eV": -0.025}], "free_holes": {"with_the_dopant": {"fermi_level_below_the_valence_edge_eV": 0.529, "fermi_level_below_the_conduction_edge_eV": 1.266, "optical_mass_in_electron_masses": 0.296, "unscreened_plasma_energy_eV": 2.52}, "undoped_in_a_uniform_background": {"gap_change_eV": 0.017, "fermi_level_below_the_valence_edge_eV": 0.539, "absorption_edge's_rise_eV": 0.937, "optical_mass_in_electron_masses": 0.296, "unscreened_plasma_energy_eV": 2.53}, "undoped_with_rigid_bands": {"fermi_level_below_the_valence_edge_eV": 0.543, "absorption_edge's_rise_eV": 0.943, "optical_mass_in_electron_masses": 0.294, "unscreened_plasma_energy_eV": 2.53, "states_at_the_fermi_level_per_eV_cm3": 4.4e+21}}, "band_at_the_fermi_surface": {"slope_over_the_undoped_band's": 0.99, "at_each_pair_of_k_points": [1.0, 0.99, 0.99, 0.99], "with_only_the_seven_nearest_put_down_to_the_array": 0.98, "with_the_array's_own_slowing": 0.97, "weight_kept_percent": 93, "on_the_dopant_percent": 2.3, "mostly_in_its_shell": "p", "on_the_replaced_atom_when_undoped_percent": 1.6}, "scattering_potential_for_holes_eV_ang3": 71.0, "notes": ["It's given no absorption edge with the dopant, since the conduction band wasn't followed at that transition's k-point.", "In this method the undoped conduction band has another state 0.08 eV further into the gap than the edge that is followed, and so a narrower gap than is given."]}, "LAK, a meta-GGA made for gaps and bonding": {"k_mesh": "6×6×6, shifted off Γ", "spin": "It was run without spin.", "outcome": "Each dopant gives 2 free holes to the host's valence band, or 1.4×10²¹ cm⁻³.", "undoped_gap_eV": 0.754, "gap_change_eV": -0.059, "conduction_edge": {"shift_eV": 0.092, "weight_kept_percent": 97, "on_the_dopant_percent": 0.4, "split_between": [{"shift_eV": 0.067, "weight_percent": 86}, {"shift_eV": 0.29, "weight_percent": 11}]}, "valence_edge": {"shift_eV": 0.151, "weight_kept_percent": 97, "on_the_dopant_percent": 2.0}, "next_valleys": [{"band": "conduction", "at": "Γ", "from_the_edge_when_undoped_eV": 0.032, "change_eV": 0.043}, {"band": "conduction", "at": "0.81 of the way from Γ to X", "from_the_edge_when_undoped_eV": 0.301, "change_eV": -0.01}], "free_holes": {"with_the_dopant": {"fermi_level_below_the_valence_edge_eV": 0.473, "fermi_level_below_the_conduction_edge_eV": 1.168, "optical_mass_in_electron_masses": 0.325, "unscreened_plasma_energy_eV": 2.41}, "undoped_in_a_uniform_background": {"gap_change_eV": 0.007, "fermi_level_below_the_valence_edge_eV": 0.483, "absorption_edge's_rise_eV": 0.828, "optical_mass_in_electron_masses": 0.325, "unscreened_plasma_energy_eV": 2.41}, "undoped_with_rigid_bands": {"fermi_level_below_the_valence_edge_eV": 0.486, "absorption_edge's_rise_eV": 0.845, "optical_mass_in_electron_masses": 0.323, "unscreened_plasma_energy_eV": 2.42, "states_at_the_fermi_level_per_eV_cm3": 4.9e+21}}, "band_at_the_fermi_surface": {"slope_over_the_undoped_band's": 0.99, "at_each_pair_of_k_points": [1.01, 0.99, 0.99, 0.99], "with_only_the_seven_nearest_put_down_to_the_array": 0.98, "with_the_array's_own_slowing": 0.97, "weight_kept_percent": 92, "on_the_dopant_percent": 2.8, "mostly_in_its_shell": "p", "on_the_replaced_atom_when_undoped_percent": 1.6}, "scattering_potential_for_holes_eV_ang3": 68.0, "notes": ["It's given no absorption edge with the dopant, since the conduction band wasn't followed at that transition's k-point."]}, "agreement": "The methods agree on the number of free carriers. At the undoped lattice the gap narrows in HSE06, r²SCAN, TASK and LAK. Against the rigid bands', the optical mass changes by no more than 8% in HSE06, r²SCAN, TASK and LAK."}, "run_times": ["PBEsol relaxation of a doped cell in VASP, 6 runs (64 atoms): 262 to 490 s each on 8 vCPUs (AMD EPYC, Intel Xeon).", "r²SCAN relaxation of a doped cell in VASP (64 atoms): 461 s on 16 vCPUs (AMD EPYC).", "r²SCAN relaxation of a doped cell in VASP (64 atoms): 506 s on 32 vCPUs (AMD EPYC).", "r²SCAN bands of the doped cell in VASP (64 atoms): 347 s on 32 vCPUs (AMD EPYC).", "r²SCAN stress of the doped cell in VASP (64 atoms): 501 s on 16 vCPUs (AMD EPYC).", "r²SCAN stress of the undoped cell in VASP (64 atoms): 479 s on 16 vCPUs (AMD EPYC).", "r²SCAN bands of the undoped cell in VASP (64 atoms): 235 s on 32 vCPUs (AMD EPYC).", "r²SCAN bands of the undoped cell with carriers in a uniform background in VASP (64 atoms): 211 s on 32 vCPUs (Intel Xeon).", "TASK bands of the doped cell in VASP (64 atoms): 311 s on 32 vCPUs (AMD EPYC).", "TASK bands of the undoped cell in VASP (64 atoms): 486 s on 32 vCPUs (AMD EPYC).", "TASK bands of the undoped cell with carriers in a uniform background in VASP (64 atoms): 221 s on 32 vCPUs (AMD EPYC).", "LAK bands of the doped cell in VASP (64 atoms): 529 s on 32 vCPUs (AMD EPYC).", "LAK bands of the undoped cell in VASP (64 atoms): 354 s on 32 vCPUs (AMD EPYC).", "LAK bands of the undoped cell with carriers in a uniform background in VASP (64 atoms): 315 s on 32 vCPUs (AMD EPYC).", "HSE06 bands of the doped cell in VASP (64 atoms): 1,564 s on 32 vCPUs (AMD EPYC).", "HSE06 bands of the undoped cell in VASP (64 atoms): 1,483 s on 32 vCPUs (AMD EPYC).", "HSE06 bands of the undoped cell with carriers in a uniform background in VASP (64 atoms): 1,227 s on 32 vCPUs (Intel Xeon)."]}